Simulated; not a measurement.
{"material": "amorphous SiO₂/largely crystalline HfO₂ with an oxide layer of 75% Po and 25% Dy", "family": "dipole layers between amorphous silica and largely crystalline hafnia", "design": {"dopant": "Dy", "codopant": "Po", "share": 75}, "added_cations_1e14_per_cm2": {"Dy": 1.81, "Po": 5.44}, "method": "Learned potentials made this structure. NEP89 quenched the two films, and PET-MAD relaxed them, and then, with every mass set to 25 u, melted the middle of the stack at 5000 K, held it at 3200 K for 4.5 ps, cooled it to 1400 K in 9 ps and then to 100 K, and relaxed it. r²SCAN in our DFT code at 500 eV (PAW, Γ point, dipole correction) then relaxed it for up to 12 steps, towards 0.12 eV/Å. Atoms tagged 0 stayed where the potentials put them, and those tagged 2 moved as one body. The undoped stacks' and crystalline oxides' values were calculated beforehand in our DFT code, with the same PAW files. A threshold shift is the vacuum step of a blank, which is the same stack with a layer of HfO₂, less this stack's. The learned potential is poor for open 4f shells, so it melted Y in place of Dy, and only the DFT relaxation tells the two apart. There Dy is trivalent, with its 4f electrons held in the core, so their levels are left out of the gap.", "check_against_measurements": "This method missed its check: for six elements, differences between mean shifts were 0.32 V off, where 0.25 was allowed and predicting no change gives 0.44. That supports a large change's direction, and not its size. The other quantities are unchecked. Measured with Dy alone, in other stacks: about −0.25 V from a 1 nm cap, of which an unknown share reached the interface (Van Elshocht et al., Journal of Vacuum Science and Technology B 27, 209, 2009). No measured shift was compared for Po.", "limits": "There is no silicon channel, gate metal or fixed charge, and the layer was put at the interface by hand. The potentials have no explicit long-range electrostatics. PET-MAD's energies favour large dipoles more than r²SCAN's do, so it probably exaggerates differences between layers. The slab's free faces can set its gap. The melt's height is fixed by an assumed volume for each oxide, which the added thickness mostly repeats.", "note": "This is one small glass. Its step scatters from glass to glass by 0.6 to 1.2 V, depending on the layer, so only the mean of many is a prediction. A state's shares are as our DFT code divides it among the atoms, and another division would give other shares.", "caution": "Some of these results are doubtful; see the notes after them.", "zero_of_the_shifts": "The blank only adds HfO₂ to HfO₂, which should shift nothing, yet its vacuum step lies 0.26 ± 0.05 V from that of the stack with no layer, for an unknown cause. So the zero of these shifts is unsure by about that much, and those from the blank were mostly more negative than the measured ones.", "threshold_shift_of_all_cells_V": {"mean": -0.756, "standard_error": 0.068, "cells": 127, "mean_from_the_stack_with_no_layer": -0.495}, "r2SCAN": {"vacuum_step_hafnia_less_silica_eV": -0.719, "slab_gap_eV": 3.117, "highest_filled_state_shares": {"Si": 0.0, "O": 0.83, "Hf": 0.05, "Po": 0.12, "Dy": 0.0}, "lowest_empty_state_shares": {"Si": 0.01, "O": 0.47, "Hf": 0.02, "Po": 0.48, "Dy": 0.01}, "threshold_shift_V": -0.674, "largest_force_left_eV_per_angstrom": 0.045, "dopants": {"Dy": {"effective_coordination_number": 5.88, "oxygen_bond_angstrom": 2.275, "share_of_its_oxygens_on_Si": 0.33, "share_of_its_oxygens_on_Hf": 0.42}, "Po": {"effective_coordination_number": 4.03, "oxygen_bond_angstrom": 2.097, "share_of_its_oxygens_on_Si": 0.18, "share_of_its_oxygens_on_Hf": 0.64}}, "Si_O_Si_bridges": 44, "oxygens_on_one_Si": 8, "O_O_bonds": 0}, "structure_from_the_learned_potentials": {"cell_angstrom": [10.5, 10.5, 30.0], "elements": "Si O O O O O O O O O Si Si O Si O O O O O Si O O Si Si Si O O Si O O O O O Si Si Si Si O O O Si O Si O O Si O Si O O O O O O O Si Si O O Si O Si Si O O Si O O O O O Si Hf Hf O Hf Hf O O O Hf O Hf O O O O O O O O O O O Hf Hf O O O O O O O O O O O Hf O O O Hf O Hf Hf O Hf O O Hf O Hf Hf O O Hf O O Hf O O Hf Hf O Hf O O O Hf O Hf O O Hf O Po O O O O O Po Po Dy O O Dy Po O O O O Po O O Po O", "tags": "01001000000011111010000110011010001111010101011010101011001001100001111011121212221222222221112211222112122112121211121212221112211121211112122111111111111111111111111", "positions_angstrom": [[1.001, 0.464, 6.492], [3.854, 6.172, 13.176], [0.733, 9.462, 5.865], [10.414, 1.648, 6.15], [8.018, 3.841, 14.136], [9.079, 9.995, 8.829], [3.467, 5.588, 7.704], [7.79, 6.24, 5.504], [2.524, 7.428, 5.879], [0.857, 7.606, 7.817], [3.625, 1.691, 6.956], [9.263, 5.832, 6.087], [6.791, 0.947, 12.393], [5.149, 6.987, 13.645], [6.069, 3.516, 12.311], [9.425, 5.604, 12.27], [0.759, 8.967, 10.049], [1.061, 4.887, 8.054], [10.28, 7.111, 20.408], [0.24, 6.236, 8.447], [2.949, 3.075, 7.442], [9.174, 3.035, 8.184], [0.988, 7.881, 6.214], [9.649, 5.078, 10.765], [1.714, 3.671, 11.123], [4.939, 6.402, 5.556], [7.831, 2.153, 6.126], [0.962, 0.986, 12.039], [10.456, 6.298, 10.024], [4.55, 7.909, 7.636], [5.072, 1.768, 10.509], [6.599, 3.22, 8.184], [0.977, 0.293, 8.098], [2.572, 4.368, 8.316], [6.372, 2.187, 11.432], [0.097, 10.303, 9.395], [1.065, 8.697, 11.622], [7.24, 9.049, 10.686], [10.41, 6.859, 5.494], [8.861, 0.276, 19.736], [3.802, 6.824, 6.671], [7.628, 2.406, 10.416], [9.294, 2.764, 6.56], [8.288, 4.777, 9.933], [5.089, 1.95, 6.288], [5.665, 8.523, 10.919], [2.7, 4.057, 9.892], [7.906, 3.385, 9.161], [0.126, 3.778, 10.742], [3.947, 0.714, 8.189], [4.979, 7.776, 15.004], [9.305, 6.053, 7.711], [0.02, 0.825, 10.677], [6.349, 5.993, 7.666], [1.415, 6.274, 14.247], [6.497, 4.196, 13.761], [7.565, 9.588, 9.16], [6.233, 4.165, 5.729], [1.761, 10.06, 12.186], [6.339, 5.727, 6.059], [6.504, 0.295, 8.934], [4.975, 0.519, 9.462], [2.284, 6.192, 12.902], [2.498, 0.951, 6.044], [7.126, 8.416, 8.141], [6.422, 2.822, 6.597], [9.533, 4.225, 5.834], [1.999, 7.404, 11.852], [5.576, 7.215, 9.953], [2.002, 2.179, 11.644], [4.654, 9.665, 10.351], [5.906, 7.376, 8.371], [1.902, 2.975, 20.446], [3.486, 5.616, 19.105], [7.271, 7.838, 16.964], [8.831, 7.045, 24.077], [5.135, 8.435, 20.302], [1.827, 8.299, 22.493], [3.541, 9.544, 20.809], [1.83, 0.325, 22.688], [3.58, 9.711, 22.976], [5.33, 8.299, 22.495], [4.522, 2.102, 15.763], [0.083, 5.895, 24.501], [3.58, 3.088, 24.448], [8.83, 5.573, 22.691], [0.08, 8.335, 24.45], [5.328, 3.049, 22.491], [7.076, 3.087, 24.447], [7.079, 8.338, 24.452], [3.581, 0.648, 24.501], [10.179, 8.559, 12.459], [1.803, 4.227, 18.857], [7.342, 4.352, 20.854], [3.58, 4.46, 22.976], [0.08, 9.71, 22.979], [7.976, 9.33, 14.013], [0.386, 5.584, 16.527], [0.08, 3.087, 24.446], [7.079, 0.648, 24.506], [1.83, 3.05, 22.492], [6.825, 1.838, 20.258], [6.962, 9.276, 20.893], [3.581, 5.898, 24.504], [3.557, 4.396, 20.857], [8.829, 8.3, 22.495], [5.332, 0.324, 22.687], [0.945, 1.579, 15.446], [1.235, 1.897, 17.546], [5.329, 5.574, 22.688], [10.454, 4.168, 20.874], [7.079, 9.71, 22.981], [10.496, 0.012, 16.366], [1.831, 7.045, 24.075], [5.392, 3.132, 20.308], [3.339, 5.522, 16.924], [8.754, 2.148, 20.396], [8.829, 0.323, 22.692], [3.497, 7.07, 20.518], [5.33, 1.795, 24.075], [9.106, 5.069, 18.428], [8.83, 1.796, 24.076], [5.329, 7.045, 24.077], [7.078, 5.898, 24.501], [0.542, 1.588, 20.23], [0.075, 0.42, 18.543], [2.728, 2.231, 15.025], [0.08, 0.648, 24.502], [1.831, 1.797, 24.075], [0.151, 9.5, 20.938], [1.932, 6.986, 18.58], [1.697, 8.232, 20.268], [7.078, 4.461, 22.976], [4.726, 2.183, 17.754], [0.081, 4.461, 22.976], [5.825, 0.738, 14.952], [5.106, 7.114, 18.581], [7.753, 10.33, 16.341], [8.848, 8.784, 20.263], [1.833, 5.575, 22.685], [0.132, 3.81, 17.706], [3.576, 8.338, 24.447], [8.829, 3.049, 22.493], [9.059, 5.54, 20.321], [1.902, 4.736, 12.308], [6.786, 6.066, 18.002], [8.941, 6.889, 14.579], [5.498, 3.629, 14.909], [3.799, 0.093, 16.423], [1.638, 9.66, 18.798], [0.255, 1.309, 13.466], [8.422, 7.604, 12.797], [3.609, 0.528, 18.487], [9.946, 4.952, 14.43], [9.567, 8.92, 18.308], [3.676, 1.98, 20.273], [5.648, 9.334, 16.347], [7.736, 0.872, 14.251], [9.322, 2.498, 18.519], [6.354, 5.858, 13.606], [7.579, 6.978, 19.692], [10.358, 3.192, 15.737], [1.963, 6.853, 16.463], [5.535, 8.083, 12.453], [5.198, 9.715, 18.631], [9.097, 8.798, 16.314], [5.316, 4.596, 18.923]]}, "structure_after_r2SCAN": {"cell_angstrom": [10.5, 10.5, 30.0], "elements": "Si O O O O O O O O O Si Si O Si O O O O O Si O O Si Si Si O O Si O O O O O Si Si Si Si O O O Si O Si O O Si O Si O O O O O O O Si Si O O Si O Si Si O O Si O O O O O Si Hf Hf O Hf Hf O O O Hf O Hf O O O O O O O O O O O Hf Hf O O O O O O O O O O O Hf O O O Hf O Hf Hf O Hf O O Hf O Hf Hf O O Hf O O Hf O O Hf Hf O Hf O O O Hf O Hf O O Hf O Po O O O O O Po Po Dy O O Dy Po O O O O Po O O Po O", "tags": "01001000000011111010000110011010001111010101011010101011001001100001111011121212221222222221112211222112122112121211121212221112211121211112122111111111111111111111111", "positions_angstrom": [[1.001, 0.464, 6.492], [3.828, 6.169, 13.156], [0.733, 9.462, 5.865], [10.414, 1.648, 6.15], [7.977, 3.86, 14.072], [9.079, 9.995, 8.829], [3.467, 5.588, 7.704], [7.79, 6.24, 5.504], [2.524, 7.428, 5.879], [0.857, 7.606, 7.817], [3.625, 1.691, 6.956], [9.263, 5.832, 6.087], [6.78, 1.005, 12.399], [5.107, 7.006, 13.63], [6.057, 3.584, 12.229], [9.347, 5.633, 12.225], [0.756, 8.978, 10.036], [1.061, 4.887, 8.054], [10.123, 7.172, 20.271], [0.24, 6.236, 8.447], [2.949, 3.075, 7.442], [9.174, 3.035, 8.184], [0.988, 7.881, 6.214], [9.626, 5.091, 10.744], [1.689, 3.682, 11.111], [4.939, 6.402, 5.556], [7.831, 2.153, 6.126], [0.937, 1.003, 12.018], [10.448, 6.309, 10.019], [4.55, 7.909, 7.636], [5.07, 1.787, 10.488], [6.599, 3.22, 8.184], [0.977, 0.293, 8.098], [2.572, 4.368, 8.316], [6.367, 2.218, 11.411], [0.093, 10.308, 9.386], [1.069, 8.705, 11.604], [7.229, 9.052, 10.684], [10.41, 6.859, 5.494], [8.69, 0.339, 19.612], [3.802, 6.824, 6.671], [7.642, 2.402, 10.41], [9.294, 2.764, 6.56], [8.268, 4.79, 9.906], [5.089, 1.95, 6.288], [5.651, 8.534, 10.91], [2.693, 4.066, 9.892], [7.906, 3.385, 9.161], [0.101, 3.789, 10.728], [3.947, 0.714, 8.189], [4.902, 7.809, 14.974], [9.305, 6.053, 7.711], [0.011, 0.839, 10.65], [6.349, 5.993, 7.666], [1.348, 6.366, 14.163], [6.46, 4.235, 13.698], [7.565, 9.588, 9.16], [6.233, 4.165, 5.729], [1.738, 10.08, 12.178], [6.339, 5.727, 6.059], [6.504, 0.295, 8.934], [4.977, 0.53, 9.458], [2.262, 6.221, 12.857], [2.498, 0.951, 6.044], [7.126, 8.416, 8.141], [6.422, 2.822, 6.597], [9.533, 4.225, 5.834], [2.039, 7.432, 11.79], [5.576, 7.218, 9.952], [1.984, 2.194, 11.632], [4.646, 9.678, 10.346], [5.906, 7.376, 8.371], [1.743, 3.056, 20.301], [3.341, 5.7, 18.972], [7.156, 7.898, 16.843], [8.675, 7.114, 23.917], [4.981, 8.527, 20.138], [1.672, 8.368, 22.333], [3.377, 9.625, 20.644], [1.675, 0.394, 22.528], [3.424, 9.78, 22.816], [5.174, 8.368, 22.335], [4.388, 2.161, 15.651], [-0.072, 5.964, 24.341], [3.424, 3.157, 24.288], [8.675, 5.642, 22.531], [-0.076, 8.404, 24.29], [5.173, 3.118, 22.331], [6.92, 3.156, 24.287], [6.924, 8.406, 24.292], [3.426, 0.717, 24.341], [10.197, 8.505, 12.445], [1.656, 4.316, 18.705], [7.196, 4.402, 20.68], [3.425, 4.529, 22.816], [-0.076, 9.779, 22.819], [7.999, 9.424, 13.933], [0.269, 5.636, 16.414], [-0.075, 3.156, 24.286], [6.924, 0.717, 24.346], [1.675, 3.119, 22.332], [6.646, 1.895, 20.088], [6.799, 9.336, 20.728], [3.425, 5.966, 24.344], [3.393, 4.468, 20.695], [8.674, 8.368, 22.335], [5.176, 0.393, 22.527], [0.891, 1.621, 15.393], [1.164, 1.943, 17.473], [5.173, 5.643, 22.528], [10.304, 4.232, 20.702], [6.924, 9.779, 22.821], [10.347, 0.077, 16.262], [1.676, 7.114, 23.915], [5.23, 3.196, 20.145], [3.226, 5.617, 16.777], [8.568, 2.216, 20.251], [8.674, 0.392, 22.532], [3.368, 7.144, 20.379], [5.175, 1.864, 23.915], [8.947, 5.114, 18.273], [8.674, 1.864, 23.916], [5.174, 7.114, 23.917], [6.923, 5.967, 24.341], [0.397, 1.66, 20.102], [-0.086, 0.473, 18.451], [2.605, 2.409, 14.907], [-0.075, 0.717, 24.342], [1.676, 1.866, 23.915], [0.01, 9.582, 20.755], [1.779, 7.08, 18.448], [1.556, 8.328, 20.128], [6.923, 4.53, 22.816], [4.573, 2.286, 17.613], [-0.074, 4.53, 22.816], [5.738, 0.78, 14.892], [4.961, 7.219, 18.404], [7.635, 10.389, 16.288], [8.684, 8.838, 20.132], [1.677, 5.644, 22.525], [-0.012, 3.867, 17.593], [3.42, 8.407, 24.287], [8.674, 3.118, 22.333], [8.909, 5.6, 20.169], [1.853, 4.763, 12.287], [6.62, 6.147, 17.875], [8.876, 6.906, 14.546], [5.449, 3.65, 14.815], [3.606, 0.183, 16.258], [1.54, 9.763, 18.639], [0.19, 1.33, 13.413], [8.408, 7.658, 12.791], [3.411, 0.616, 18.354], [9.918, 4.98, 14.34], [9.454, 8.958, 18.202], [3.506, 2.044, 20.11], [5.51, 9.424, 16.297], [7.657, 0.935, 14.274], [9.185, 2.519, 18.371], [6.323, 5.897, 13.583], [7.422, 7.031, 19.559], [10.255, 3.205, 15.647], [1.828, 6.917, 16.368], [5.52, 8.099, 12.442], [5.023, 9.813, 18.491], [8.967, 8.85, 16.23], [5.18, 4.705, 18.799]]}, "notes_on_the_results": {"known_limit": "Where our DFT code holds a lanthanide's 4f shell in the core, it uses pslibrary's PAW files with an added f projector. That projector was set by agreement with VASP, so a repeat in VASP isn't wholly independent. "}, "run_times": ["melt and quench of 2 cells with the learned potential PET-MAD, 64 runs (167 atoms): 2,096 to 4,806 s each on 4 vCPUs (AMD EPYC, Intel Xeon).", "r²SCAN relaxation in our DFT code, 128 runs (167 atoms): 538 to 2,374 s each on 16 vCPUs (AMD EPYC, Intel Xeon).", "HSE06 single point in our DFT code, 4 runs (167 atoms): 766 to 1,958 s each on 16 vCPUs (AMD EPYC, Intel Xeon)."]}